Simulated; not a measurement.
{"formula": "BaRh(BO3)2", "space_group": "R-3", "property": "band gap and magnetic moments under pressure", "method": {"name": "r²SCAN, from cells of slightly less and more volume with the shape and atoms relaxed, at 0 K", "program": "dft", "known_error": "In our tests of r²SCAN on nine mostly stiff crystals without moments, the gap's dE/d ln V was on average 1.0 eV from the measured one and its dE/dP 7 meV per GPa, though a soft crystal's error per GPa can be many times that, and those tests say nothing of a magnet's slopes."}, "notes": ["The remaining notes are on the crystal's structure and ground state.", "r²SCAN can choose the wrong magnetic order, or give one to a crystal that really has none."], "caution": "Some of these results are doubtful; see the notes after them.", "values": {"gap_slope_with_pressure_meV_per_GPa": -12.1, "gap_slope_with_log_volume_eV": 1.28, "least_direct_gap_slope_with_log_volume_eV": 0.82, "log_moment_slope_with_log_volume": 0.31, "hydrostatic_bulk_modulus_GPa": 106}, "structure": {"cell": {"a": 4.943, "c": 17.58}, "sites": [["Ba", "3a", 0, 0, 0], ["Rh", "3b", 0, 0, 0.5], ["B", "6c", 0, 0, 0.2264], ["O", "18f", 0.0306, 0.4253, 0.899]], "relaxed_in": "r²SCAN", "starting_structure": "a calculated one from the Alexandria database"}, "ground_state": {"method": "r²SCAN", "program": "dft", "energy_above_hull_meV_per_atom": 94, "band_gap_eV": 0.16, "magnetic_order": "antiferromagnetic"}, "notes_on_the_results": {"notes": ["With 1% less and more volume (steps of 0.01 in ln V), and the shape and atoms relaxed, in the same magnetic order, the pressure changes by +1.08 and −1.04 GPa, which is a bulk modulus of 106 GPa. Each 1% of volume changes a by 0.14% and c by 0.73%.", "The r²SCAN gap changes by −13 meV when squeezed and by +13 meV when stretched, so dE/d ln V is 1.28 eV and dE/dP is −12.1 meV per GPa.", "The least direct gap changes by −8 meV when squeezed and by +8 meV when stretched, so its dE/d ln V is 0.82 eV and its dE/dP is −7.7 meV per GPa.", "The integral of the spin density's size, which is 0.10 μB per atom, changes by −0.32% when squeezed and by +0.30% when stretched, so d ln m/d ln V is 0.31.", "A slope of under 1 eV in the volume is within the method's error, so even its sign is unsure.", "The remaining notes are on the crystal's structure and ground state.", "A distortion to a lower symmetry strains the crystal by up to 2.3% and shifts atoms by up to 0.07 Å, which is averaged out in the structure that is given.", "Without a U, the gap in r²SCAN of a compound with moments on an open d shell can be several times too narrow.", "The ground state leaves out spin–orbit coupling, which is strong on Rh, and can change or remove the moments, and with them the order and any gap."]}, "run_times": {"this_property": ["r²SCAN relaxation in a fixed cell, 11 runs (20 atoms, 160 k-points, spin-polarised): from 23 s (1 step) to 54 s (6 steps) on 16 vCPUs (AMD EPYC), summing to 7.7 min.", "r²SCAN single point with band energies, 3 runs (20 atoms, 160 k-points, bands at 287 k-points, spin-polarised): 31 to 36 s each on 16 vCPUs (AMD EPYC), summing to 98 s.", "Together these used 2.5 vCPU-hours."]}}